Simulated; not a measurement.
{"formula": "La2IrAg", "space_group": "P2_1/m", "property": "electric field gradients and quadrupole couplings", "method": {"name": "r²SCAN", "program": "dft", "known_error": "These runs use's own PAW data, which differ from the ground state's."}, "notes": ["The gradients are for atoms at rest. Vzz is the tensor's principal value of largest size. A coupling is the size of eQVzz/h, for the isotope's tabulated quadrupole moment Q (Stone, IAEA, INDC(NDS)-0833, 2021). A site's number counts its element's sites in the structure's order.", "Spin–orbit coupling is left out, which can move the gradients at and beside Ir. In our tests it moved some heavy elements' by next to nothing, and Bi's in Bi₂Se₃ by over half."], "caution": "Some of these results are doubtful; see the notes after them.", "structure": {"cell": {"a": 6.168, "b": 4.476, "c": 8.37, "beta": 111.3}, "sites": [["La", "2e", 0.2174, 0.25, 0.1577], ["La", "2e", 0.2463, 0.25, 0.726], ["Ir", "2e", 0.6978, 0.25, 0.0427], ["Ag", "2e", 0.6538, 0.25, 0.5355]], "relaxed_in": "r²SCAN", "starting_structure": "a guess, made by putting other elements into another crystal's structure, and relaxing or resizing it with learned potentials"}, "values": {"sites": {"La1": {"Vzz_1e21_V_per_m2": 2.46, "asymmetry": 0.72, "isotope": "139La", "quadrupole_coupling_size_MHz": 12.2, "highest_NQR_line_MHz": 2.48}, "La2": {"Vzz_1e21_V_per_m2": 2.84, "asymmetry": 0.19, "isotope": "139La", "quadrupole_coupling_size_MHz": 14.1, "highest_NQR_line_MHz": 3.02}, "Ir": {"Vzz_1e21_V_per_m2": -15.9, "asymmetry": 0.75, "Vzz_axis": "towards a neighbouring La", "isotope": "191Ir", "quadrupole_coupling_size_MHz": 313, "highest_NQR_line_MHz": 171}, "Ag": {"Vzz_1e21_V_per_m2": 6.64, "asymmetry": 0.37}}}, "ground_state": {"method": "r²SCAN", "program": "dft", "energy_above_hull_meV_per_atom": 0, "magnetic_order": "none"}, "notes_on_the_results": {"notes": ["By Löwdin's projections in the DFT code, Ir's d orbitals hold 8.07 electrons, and dxy + dx²−y² − (dxz + dyz)/2 − dz² is 0.00, with z along the axis of Vzz. These counts move charge from anions to cations, so they compare only between sites with like neighbours, and to about 0.03 electron. A positive imbalance makes Vzz more positive, but uneven p orbitals, which aren't counted, often outweigh it.", "The gradient at Ir is less sure than the known error says.", "At La1, La2 and Ag, a coarser mesh of k-points may change the gradient by up to a quarter, or by 0.04 × 10²¹ V/m² where it is small.", "The remaining notes are on the crystal's structure and ground state.", "Learned potentials relaxed some other structures of this formula and put them higher, and DFT didn't calculate them, so one may still be lower."]}, "run_times": {"this_property": ["r²SCAN single point with electric field gradients (8 atoms, 1,820 k-points): 98 s on 16 vCPUs (Intel Xeon).", "r²SCAN single point with electric field gradients on a coarser k-mesh as a check (8 atoms, 880 k-points): 67 s on 4 vCPUs (Intel Xeon).", "r²SCAN single point (8 atoms, 420 k-points): 20 s on 16 vCPUs (AMD EPYC).", "Together these used 36 vCPU-minutes."]}}